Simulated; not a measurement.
{"reaction": "SiBr(NMe2)3 → SiBr(NMe2)2 + NMe2", "what": "Loss of NMe2 from bromotris(dimethylamino)silane as a radical, in the gas", "ligands": {"NMe2": "dimethylamido"}, "about": "Each species is calculated as one uncharged molecule in vacuum, in its lowest form found, whatever its form in a real solid, liquid or vapour. Molecules are chosen to fill series, and some have never been made.", "series": ["Loss of NMe2 from MBr(NMe2)3 as a radical, in the gas", "Loss of X from SiBrX3 as a radical, in the gas", "Loss of NMe2 from Si(NMe2)3Z as a radical, in the gas"], "method": {"program": "The DFT code, in Gaussian basis sets, with all electrons and scalar relativity (X2C).", "structures": "Shapes, conformers and spins were searched with the learned potential OrbMol-v2. The lowest few of each spin were then relaxed in PBE0-D3(BJ), which also gave the harmonic vibrations. That used x2c-TZVPPall on C and H, and the energies' basis on other atoms.", "energies": "Single points on those structures, each with a search for lower electronic states, in x2c-TZVPPall (quadruple zeta from K on) with added diffuse functions, and with no counterpoise correction. Open shells are unrestricted, and so is a singlet where that lowers it. Each species has the spin that is lowest in ωB97M-V, which is the main method. ωB97M(2) is a double hybrid.", "CCSD(T)": "On restricted Hartree–Fock orbitals, in x2c-TZVPPall, plus MP2's change on going to x2c-QZVPPall with added diffuse functions. Hf to Hg instead have cc-pwCVTZ-PP and cc-pwCVQZ-PP, with core potentials. The valence is correlated, with any shells just under it, and the rest is frozen. It isn't extrapolated to a complete basis.", "thermal_terms": "An ideal gas at 1 bar, of rigid rotors with PBE0-D3(BJ)'s unscaled harmonic vibrations. The entropy of modes under about 100 cm⁻¹ is damped by Grimme's formula. Only one conformer counts, so entropies and free energies of floppy molecules are rough. All the methods share these terms, and the spin–orbit shift.", "charges_and_bond_orders": "Intrinsic charges and spin populations come from the DFT code's own form of intrinsic atomic orbitals, and bond orders are Wiberg–Mayer indices in similar orbitals.", "spin_orbit_coupling": "Only degenerate radicals' first-order lowering is counted, from their PBE0 orbitals, or for a free atom from the DFT code's built-in PBE atom."}, "check_against_measurements": "This reaction counts as unchecked, as the check had too few cases like it. On 36 measured main-group bond enthalpies (nearly all to H, halogens or alkyls, and none of them to Ga or In), ωB97M-V is off by a mean of 10 kJ/mol (3.1%), and passes the marks that were set beforehand.", "check_of_the_search": "Of 139 random reactions that were searched again, with 2.5 times the effort and other random starts, 0 of 263 species and 2 of 32 saddles came out over 4 kJ/mol lower. The largest fall in a barrier was 41 kJ/mol (13%). The reaction enthalpies moved by a mean of 0.1 kJ/mol (0.04%). That leaves out 1 whose repeat hadn't ended.", "products_less_reactants": {"enthalpy_at_298_K_kJ_per_mol": {"ωB97M-V": 412.3, "PBE0-D3(BJ)": 382.1, "r²SCAN-D4": 364.7, "ωB97M(2)": 412.3, "CCSD(T)": 409.3}, "agreement": "The 5 values agree on its sign. They span 48 kJ/mol, or 12% of ωB97M-V's.", "its_parts_kJ_per_mol": {"ωB97M-V electronic energy": 426.4, "spin–orbit shift": 0.0, "PBE0-D3(BJ) zero-point energy": -16.1, "heating to 298 K": 2.0}, "PBE0-D3(BJ)_entropy_at_298_K_J_per_mol_K": 193, "ωB97M-V_Gibbs_energy_at_1_bar_kJ_per_mol": {"298 K": 355, "500 K": 315, "700 K": 275}, "D3(BJ)_dispersion's_part_of_PBE0's_value_kJ_per_mol": 22.3}, "the_broken_bond_in_PBE0-D3(BJ)": {"ligand": "NMe2", "distances_Å": {"Si–N": 1.703}, "bond_order": 0.85, "relaxed_force_constant_N_per_m": 427, "ligand's_intrinsic_charge_e": -0.33, "ligand's_Bader_charge_e": -0.77, "electronic_energy_to_part_the_unrelaxed_fragments_kJ_per_mol": 405, "their_relaxation_afterwards_kJ_per_mol": {"the rest": -8, "the ligand": -2}}, "ceilings_on_the_rate": {"method": "A rough ceiling, as no path was searched: the equilibrium constant, times the rate at which the two products would rejoin if every collision of hard spheres 5 Å across did so, and at most kT/h. A barrier to rejoining, a change of spin or the need to line up makes the real rate lower, perhaps by powers of ten. It's the forward rate alone, in the high-pressure limit, so a small molecule at a reactor's pressure can be far slower, and a surface far faster. The rates aren't checked against measurements, and an error of 10 kJ/mol changes one 8-fold at 300 °C. The methods share their entropies, whose error can be tenfold too, and isn't in the spread.", "200 °C": {"log10_of_the_rate_per_s": {"ωB97M-V": -25.5, "PBE0-D3(BJ)": -22.2, "r²SCAN-D4": -20.3, "ωB97M(2)": -25.5, "CCSD(T)": -25.2}, "spread_across_methods_in_powers_of_ten": 5.2, "in_ωB97M-V": {"set_by": "the products' parting", "ΔH_kJ_per_mol": 411, "log10_of_the_prefactor_of_exp(−ΔH/RT)_per_s": 19.9}}, "300 °C": {"log10_of_the_rate_per_s": {"ωB97M-V": -17.6, "PBE0-D3(BJ)": -14.8, "r²SCAN-D4": -13.3, "ωB97M(2)": -17.6, "CCSD(T)": -17.3}, "spread_across_methods_in_powers_of_ten": 4.3, "in_ωB97M-V": {"set_by": "the products' parting", "ΔH_kJ_per_mol": 410, "log10_of_the_prefactor_of_exp(−ΔH/RT)_per_s": 19.8}}, "400 °C": {"log10_of_the_rate_per_s": {"ωB97M-V": -12.0, "PBE0-D3(BJ)": -9.7, "r²SCAN-D4": -8.3, "ωB97M(2)": -12.0, "CCSD(T)": -11.8}, "spread_across_methods_in_powers_of_ten": 3.7, "in_ωB97M-V": {"set_by": "the products' parting", "ΔH_kJ_per_mol": 409, "log10_of_the_prefactor_of_exp(−ΔH/RT)_per_s": 19.7}}}, "species": [{"species": "SiBr(NMe2)3", "name": "bromotris(dimethylamino)silane", "formula": "C6H18BrN3Si", "spin": "singlet", "starts_relaxed": {"by the learned potential": 32, "by DFT, until clearly higher": 1}, "in_PBE0-D3(BJ)": {"bonds_to_the_centre": [{"ligand": "Br", "count": 1, "distances_Å": {"Si–Br": 2.273}, "bond_order": 0.77, "relaxed_force_constant_N_per_m": 163, "ligand's_intrinsic_charge_e": -0.36}, {"ligand": "NMe2", "count": 3, "distances_Å": {"Si–N": 1.701}, "bond_order": 0.86, "relaxed_force_constant_N_per_m": 453, "ligand's_intrinsic_charge_e": -0.34}], "angles_degrees": {"Br–Si–N": [106, 108], "N–Si–N": [110, 112, 113]}, "centre's_charge_e": {"intrinsic": 1.36, "Bader": 3.06}, "dipole_moment_D": 2.57, "highest_filled_level_eV": -6.44, "orbital_gap_eV": 6.13, "zero_point_energy_kJ_per_mol": 657.5, "entropy_at_298_K_J_per_mol_K": 547, "strongest_harmonic_infrared_bands_[cm⁻¹,km/mol]": [[1031, 457], [1239, 153], [1342, 190], [2992, 519], [3030, 233]], "atoms_Å": "Si 0.000 0.000 0.000; Br -1.861 1.173 -0.573; C -1.591 -2.269 -0.029; N -0.544 -1.498 0.594; C 0.049 -2.143 1.738; H -1.213 -3.228 -0.406; H -2.027 -1.723 -0.865; H -2.397 -2.486 0.683; H -0.708 -2.366 2.501; H 0.529 -3.092 1.462; H 0.805 -1.500 2.186; C 0.130 1.434 2.333; N 0.822 0.890 1.191; C 2.224 1.218 1.147; H 0.558 1.058 3.271; H 0.189 2.530 2.352; H -0.925 1.161 2.309; H 2.693 0.758 0.279; H 2.740 0.855 2.045; H 2.382 2.303 1.093; C 1.178 -1.391 -2.086; N 0.972 -0.147 -1.391; C 1.314 1.019 -2.171; H 0.580 -1.453 -3.006; H 2.231 -1.506 -2.369; H 0.908 -2.231 -1.447; H 2.374 1.001 -2.452; H 0.720 1.080 -3.092; H 1.132 1.930 -1.600"}}, {"species": "SiBr(NMe2)2", "name": "bromobis(dimethylamido)silicon", "formula": "C4H12BrN2Si", "spin": "doublet", "⟨S²⟩_in_ωB97M-V": 0.753, "starts_relaxed": {"by the learned potential": 32, "by DFT, until clearly higher": 1}, "in_PBE0-D3(BJ)": {"bonds_to_the_centre": [{"ligand": "Br", "count": 1, "distances_Å": {"Si–Br": 2.274}, "bond_order": 0.88, "relaxed_force_constant_N_per_m": 164, "ligand's_intrinsic_charge_e": -0.31}, {"ligand": "NMe2", "count": 2, "distances_Å": {"Si–N": 1.718}, "bond_order": 0.97, "relaxed_force_constant_N_per_m": 407, "ligand's_intrinsic_charge_e": -0.27}], "angles_degrees": {"Br–Si–N": [107, 113], "N–Si–N": [108]}, "centre's_charge_e": {"intrinsic": 0.9, "Bader": 2.19}, "centre's_intrinsic_spin_population": 0.68, "dipole_moment_D": 2.78, "highest_filled_level_eV": -5.42, "orbital_gap_eV": 3.35, "zero_point_energy_kJ_per_mol": 438.7, "entropy_at_298_K_J_per_mol_K": 460, "strongest_harmonic_infrared_bands_[cm⁻¹,km/mol]": [[1019, 294], [1323, 89], [2999, 234], [3005, 108], [3045, 140]], "atoms_Å": "Si 0.000 0.000 0.000; Br -0.860 1.720 -1.214; C 0.051 -0.557 2.686; N -0.554 0.202 1.613; C -1.827 0.775 1.981; H 0.983 -1.014 2.354; H -0.616 -1.351 3.042; H 0.273 0.098 3.537; H -1.698 1.465 2.824; H -2.253 1.333 1.150; H -2.543 0.003 2.289; C 2.485 0.932 0.815; N 1.709 -0.005 0.035; C 2.462 -0.643 -1.019; H 2.910 1.723 0.184; H 1.862 1.404 1.574; H 3.315 0.423 1.319; H 2.882 0.090 -1.720; H 1.822 -1.323 -1.584; H 3.292 -1.225 -0.605"}}, {"species": "NMe2", "name": "dimethylaminyl radical", "formula": "C2H6N", "smiles": "C[N]C", "spin": "doublet", "⟨S²⟩_in_ωB97M-V": 0.754}], "run_times": ["search over shapes, conformers and spins, with the learned potential OrbMol-v2, 3 runs (9 to 29 atoms): 11 to 185 s each on 4 vCPUs (AMD EPYC).", "PBE0-D3(BJ) relaxations and vibrations, in the DFT code (29 atoms): 256 s on 16 vCPUs (AMD EPYC).", "single points in four functionals, with PBE0's charges and bond orders, in the DFT code (29 atoms): 161 s on 16 vCPUs (AMD EPYC).", "PBE0-D3(BJ) relaxations and vibrations, in the DFT code (20 atoms): 213 s on 8 vCPUs (AMD EPYC).", "single points in four functionals, with PBE0's charges and bond orders, in the DFT code (20 atoms): 126 s on 8 vCPUs (AMD EPYC).", "PBE0-D3(BJ) relaxations and vibrations, in the DFT code (9 atoms): 16 s on 4 vCPUs (AMD EPYC).", "single points in four functionals, with PBE0's charges and bond orders, in the DFT code (9 atoms): 31 s on 4 vCPUs (AMD EPYC).", "CCSD(T) in a triple-zeta basis, and MP2 in a quadruple-zeta one, in the DFT code, 2 runs (20 to 29 atoms): 41 to 53 s each on one H200.", "CCSD(T) in a triple-zeta basis, and MP2 in a quadruple-zeta one, in the DFT code (9 atoms): 28 s on 8 vCPUs (AMD EPYC).", "PBE0-D3(BJ) single points of the two unrelaxed fragments, in the DFT code (20 atoms): 13 s on 8 vCPUs (AMD EPYC)."]}